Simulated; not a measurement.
{"formula": "WMoS4", "space_group": "P-3m1", "property": "point defect", "of": {"defect": "interstitial H"}, "method": {"name": "HSE06 supercell at one k-point, with the atoms held where r²SCAN+rVV10 left them after a search in PBEsol, and corrected for its size", "program": "VASP 6.6.1, with our DFT code for the band gap and the permittivities, and pydefect 0.10.1 for the correction", "known_error": "This sort of defect wasn't checked systematically, but donors' levels deeper than 0.1 eV were 0.3 eV from measured ones on average, and anion vacancies' 0.5 eV."}, "notes": ["Charges from +1 to −1 were calculated, in a supercell of 108 atoms whose images lie 9.5 Å apart. There, at one mean-value k-point, away from Γ, VASP relaxed twelve defect structures with PBEsol, and then, with r²SCAN+rVV10, the best at each charge that the defect held. A relaxation stops, often at its first step in the second functional, once it is predicted to gain under 4 meV more in the first or 8 meV in the second, and that gain is counted. One that runs out of steps may have up to 50 meV left. The size correction (after Kumagai and Oba) uses a static permittivity of 5.6 to 14.0 by axis.", "Only its likeliest places were calculated, so a lower one may have been missed. Only the nearest neighbours are listed, so longer bonds may be left out."], "caution": "Some of these results are doubtful; see the notes after them.", "structure": {"cell": {"a": 3.172, "c": 24.925}, "sites": [["W", "2d", "1/3", "2/3", 0.1253], ["Mo", "2d", "1/3", "2/3", 0.6247], ["S", "2d", "1/3", "2/3", 0.3128], ["S", "2d", "1/3", "2/3", 0.4377], ["S", "2d", "1/3", "2/3", 0.8121], ["S", "2d", "1/3", "2/3", 0.9374]], "relaxed_in": "r²SCAN+rVV10", "starting_structure": "a calculated one from the Alexandria database"}, "values": {"host_band_gap_eV": 1.35, "stable_charges": null, "transition_levels": [{"charges": "+1/-1", "above_valence_band_eV": null, "below_conduction_band_eV": null}]}, "ground_state": {"method": "r²SCAN+rVV10", "program": "our DFT code", "energy_above_hull_meV_per_atom": 0, "magnetic_order": "none"}, "notes_on_the_results": {"notes": ["VASP then ran HSE06 on four of the defect's structures and on the perfect cell, with the atoms held. Those are the states that were stable in r²SCAN or might become so, and the hybrid hasn't tested any other charge. The valence-band top is the perfect cell's highest level, moved by r²SCAN's step from its k-point to the true top, and the gap of 1.3 eV is HSE06's by our DFT code. These values leave out spin–orbit coupling, which narrows the ground state's gap by 0.02 eV.", "The study in r²SCAN has these doubts. At a charge of 0 the search missed a lower structure, that of the next charge, so its energy and levels aren't settled. That charge may be the lowest in mid-gap, so the energy there isn't settled. H is bonded at −1 as it is at +1, so it isn't a hydride there, and the two electrons are on the host. The hybrid ran only on its structures, so a level beside a charge of 0 isn't settled here either.", "As the Fermi level rises through the gap, the defect's charge seems to go from +1 to −1. (+1/−1) isn't settled, and came out 1.04 eV above the valence-band top and 0.30 eV below the conduction-band bottom. It takes more than one electron at once, but there the charge 0 lies 0.10 eV higher, so near that a negative U isn't shown.", "Counting from the valence-band top, the study from r²SCAN+rVV10's energies, in the same gap, has (+1/−1) at 0.95 eV. Not all of that study's levels are settled.", "At a charge of +1, it has 1 S at 1.38 Å. At a charge of −1, it has 1 S at 1.45 Å.", "Not every starting structure settled in the search for a distortion that traps an electron at a charge of +1, so a lower state at a charge of 0 may have been missed. In r²SCAN+rVV10 the lowest state at a charge of −1 came from the proton's own structure, and lies 0.60 eV below the best from the other starting structures. From +1 to that state the H stays bonded to S, and one Mo–S bond lengthens from 2.38 to 2.70 Å.", "The remaining notes are on the crystal's structure and ground state.", "The crystal's relaxation moved far from the starting structure.", "At its size, the gap in r²SCAN+rVV10 is typically 20 to 40% too narrow, by our tests, and can be under half the real one."]}, "run_times": {"this_property": ["Our DFT code, r²SCAN single point, 2 runs (12 atoms): 4 s (49 k-points) and 21 s (225 k-points) on 4 vCPUs.", "Our DFT code, r²SCAN single point with band energies (12 atoms, 144 k-points, bands at 122 k-points): 8 s on 16 vCPUs (AMD EPYC).", "Our DFT code, r²SCAN single point with band energies, 3 runs (12 atoms, 144 k-points): from 6 s (bands at 21 k-points) to 20 s (bands at 17 k-points) on 4 vCPUs, summing to 34 s.", "Our DFT code, HSE06 single point with band energies (12 atoms, 144 k-points, bands at 1 k-point): 1.9 min on 16 vCPUs (AMD EPYC).", "Our DFT code, HSE06 single point (12 atoms, 144 k-points): 61 s on 16 vCPUs (AMD EPYC).", "Our DFT code, r²SCAN DFPT Γ-point phonons, permittivity and Born charges with their ground state (12 atoms, 144 k-points, further k-points of its own for the field's response): 44 s on 16 vCPUs (AMD EPYC).", "pydefect, finite-size charge corrections, 22 runs: 2 to 7 s each on 4 vCPUs (Intel Xeon), summing to 59 s.", "Its runs, timed or not, include those on the perfect crystal, and the semilocal search for the defect's structures."]}}